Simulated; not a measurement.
{"formula": "Ba2LaTaO6", "space_group": "C2/m", "property": "surface energy and band edges", "of": {"face": "(0 0 1)", "terminations": ["Ba, with 2 O at 0.28 Å beneath it as cut", "O, with La at 1.02 Å beneath it as cut"]}, "method": {"name": "r²SCAN on a slab", "program": "dft"}, "notes": ["The cut breaks 9.3 Ba–O (2.70 to 3.09 Å), 6.2 La–O (2.39 Å) and 3.1 Ta–O (2.00 Å) bonds per nm², besides 12.5 Ba–O (3.38 Å) contacts, for the two new faces together.", "The slab's two sides differ, so its energy and stress are their means, and any pair of numbers is in the order of the terminations.", "The slab is bare and stoichiometric. A learned potential (PET-OMat) chose its cut.", "The values leave out spin–orbit coupling.", "The remaining notes are on the crystal's structure and ground state.", "In a wide-gap oxide of Ti, V, Nb, Ta, Mo or W, the gap in r²SCAN is typically 0 to 15% below the measured edge of absorption, by our tests."], "caution": "Some of these results are doubtful; see the notes after them.", "values": {"mean_surface_energy_J_per_m2": null, "ionisation_energy_eV": null, "electron_affinity_eV": null}, "structure": {"cell": {"a": 10.533, "b": 6.094, "c": 6.169, "beta": 125.14}, "sites": [["Ba", "4i", 0.2479, 0, 0.7412], ["La", "2a", 0, 0, 0], ["Ta", "2d", 0, 0.5, 0.5], ["O", "4i", 0.2738, 0, 0.2023], ["O", "8j", 0.0394, 0.269, 0.3145]], "relaxed_in": "r²SCAN", "starting_structure": "a calculated one from the Materials Project", "slab": {"atoms": 40, "thickness_A": 20.2, "surface_cell": {"a": 6.08, "b": 6.08, "gamma": 119.9}}}, "ground_state": {"method": "r²SCAN", "program": "dft", "energy_above_hull_meV_per_atom": 0, "magnetic_order": "none"}, "notes_on_the_results": {"notes": ["As cut, the slab has an electric field inside, from a polar cut or from charge that passes between its sides, and it wasn't relaxed. Another termination of this face needn't have one. Such a field tilts a slab's levels, and makes its energy depend on its thickness. So its figures are unreliable, and none is given as a value."], "on_the_method": {"known_error": "None applies, since it gives no value."}}, "run_times": {"this_property": ["The learned potential PET-OMat, first guess at the structure, which DFT may not use (10 atoms): 8 s on 4 vCPUs (Intel Xeon).", "The learned potential PET-OMat, screening and relaxations of candidate slabs, 3 runs (at most 128 atoms): from 74 s (1 face) to 7.2 min (12 faces) on 16 vCPUs, summing to 10 min.", "r²SCAN relaxation in a fixed cell, 6 runs (cell with vacuum): from 35 s (40 atoms, 6 k-points, 8 steps) to 65 s (80 atoms, 6 k-points, 9 steps) on 16 vCPUs (AMD EPYC), summing to 4.8 min.", "r²SCAN single point, 11 runs: from 15 s (10 atoms, 1,053 k-points) to 95 s (40 atoms, 81 k-points, cell with vacuum) on 16 vCPUs (AMD EPYC), summing to 6.3 min.", "r²SCAN single point, 6 runs: from 11 s (10 atoms, 80 k-points) to 36 s (40 atoms, 4 k-points, cell with vacuum) on 4 vCPUs (AMD EPYC), summing to 1.9 min.", "r²SCAN single point with band energies, 3 runs (cell with vacuum): from 58 s (60 atoms, 12 k-points, bands at 20 k-points) to 86 s (80 atoms, 8 k-points, bands at 17 k-points) on 16 vCPUs (AMD EPYC), summing to 3.6 min.", "r²SCAN single point with band energies, 2 runs (10 atoms, bands at 1 k-point): 6 s (3×3×3 k-mesh) and 7 s (48 k-points) on 4 vCPUs (AMD EPYC).", "HSE06 single point with band energies (10 atoms, 3×3×3 k-mesh, bands at 8 k-points): 17 s on 16 vCPUs (AMD EPYC).", "HSE06 single point, 3 runs (4 k-points, cell with vacuum): from 5.2 min (30 atoms) to 1.8 h (60 atoms) on 16 vCPUs (AMD EPYC), summing to 2.1 h.", "Together these used 41 vCPU-hours.", "These runs were for 4 cuts of its faces together."]}}